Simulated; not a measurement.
{"formula": "Sc3Ga5", "space_group": "Cmcm", "property": "relaxed structure and formation energy", "method": {"name": "r²SCAN", "program": "dft", "known_error": "On alloys and other crystals with few anions or none in our tests, it missed measured formation enthalpies by 0.05 eV per atom and volumes by 1.5% on average. Its competing phases and elements may have used any of our builds. Put on one zero, their energies agreed within 0.13 meV per atom in nine of ten, but about one magnetic run in fifty ended in another state."}, "notes": ["A learned potential took the relaxation's first steps, and DFT finished it. No distortion of lower symmetry was looked for, except any that an order of spins or orbitals brings, so the crystal may be unstable against one.", "The hull is built from a list of measured and predicted phases of these elements, in the same method. Most of those were relaxed by a learned potential and then loosely by DFT, which in a few left the potential's cell as it was.", "In our tests the cohesive energies of 22 transition metals missed by 0.4 eV per atom on average, and a compound carries its elements' errors in proportion.", "The states at the Fermi level are averaged over about 0.1 eV.", "A label such as Sc1 counts that element's sites, in the structure's order.", "The formation energy is relative to hcp Sc (ferromagnetic in r²SCAN, unlike the real metal; the moments lower that metal by about 40 meV per Sc atom) and α-Ga."], "caution": "Some of these results are doubtful; see the notes after them.", "values": {"formation_energy_eV_per_atom": -0.651, "energy_above_hull_meV_per_atom": 0, "cohesive_energy_eV_per_atom": 3.94, "band_gap_eV": 0.0, "states_at_fermi_level_per_eV_per_atom": 0.45, "unenhanced_sommerfeld_coefficient_mJ_per_K2_per_mol_of_atoms": 1.05, "density_g_per_cm3": 5.56, "volume_Å3_per_atom": 18.03, "magnetic_order": "none", "dimensions_of_bonding": 3, "is_polar": false, "nearest_neighbours_Å": {"Ga–Ga": 2.61, "Sc–Ga": 2.72}, "neighbours": {"Sc1": "9 Ga at 2.72 to 3.06 Å and 4 Sc at 3.62 Å", "Sc2": "10 Ga at 2.83 to 3.13 Å and 5 Sc (1 at 3.52, 2 at 3.62 and 2 at 3.68 Å)", "Ga1": "5 Sc (1 at 2.72 and 4 at 2.90 Å) and 6 Ga (2 at 2.73, 2 at 2.81 and 2 at 2.98 Å)", "Ga2": "4 Ga (2 at 2.61 and 2 at 2.81 Å) and 6 Sc at 2.79 to 2.98 Å", "Ga3": "4 Ga (2 at 2.61, 1 at 2.73 and 1 at 2.98 Å) and 6 Sc at 2.77 to 3.13 Å"}, "lowest_mixture_of_other_formulas": [{"formula": "ScGa2", "space_group": "Imma", "share_of_atoms": 0.75, "formation_energy_eV_per_atom": -0.624, "structure_is_from": "the Materials Project"}, {"formula": "ScGa", "space_group": "Cmcm", "share_of_atoms": 0.25, "formation_energy_eV_per_atom": -0.683, "structure_is_from": "the Materials Project"}], "energy_above_that_mixture_meV_per_atom": -12}, "structure": {"cell": {"a": 8.763, "b": 7.154, "c": 9.206}, "sites": [["Sc", "4c", 0, 0.1364, 0.25], ["Sc", "8e", 0.2994, 0, 0], ["Ga", "4c", 0, 0.5172, 0.25], ["Ga", "8f", 0, 0.185, 0.5506], ["Ga", "8g", 0.2119, 0.7965, 0.25]], "relaxed_in": "r²SCAN", "before_relaxation": {"source": "a calculated one from the Alexandria database", "space_group": "Cmcm", "cell": {"a": 8.809, "b": 7.198, "c": 9.262}, "sites": [["Sc", "4c", 0, 0.1304, 0.25], ["Sc", "8e", 0.2982, 0, 0], ["Ga", "4c", 0, 0.5128, 0.25], ["Ga", "8f", 0, 0.1876, 0.5486], ["Ga", "8g", 0.214, 0.795, 0.25]]}}, "notes_on_the_results": {"notes": ["Another structure of this formula, one from the Materials Project in space group Pnma, lies 4 meV per atom below the crystal, which counts as a tie, and has nearly the same volume.", "No lower state came from starting with parallel or opposed spins."]}, "run_times": {"relaxation_and_ground_state": ["The learned potential PET-MAD, first guess at the structure, which DFT may not use (16 atoms): 12 s on 4 vCPUs (Intel Xeon).", "r²SCAN single point, 2 runs (16 atoms): 16 s (144 k-points, light settings) and 18 s (32 k-points, spin-polarised) on 4 vCPUs.", "r²SCAN single point, 9 runs: from 9 s (16 atoms, 294 k-points) to 25 s (16 atoms, 144 k-points, spin-polarised, light settings) on 16 vCPUs (AMD EPYC), summing to 2.3 min.", "r²SCAN relaxation (16 atoms, 144 k-points, 5 steps): 13 s on 16 vCPUs (AMD EPYC).", "r²SCAN single point with band energies (16 atoms, 144 k-points, bands at 140 k-points): 24 s on 16 vCPUs (Intel Xeon).", "Together these used 50 vCPU-minutes."]}}